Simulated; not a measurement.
{"formula": "Y6Pt5Ag", "space_group": "Immm", "property": "electric field gradients and quadrupole couplings", "method": {"name": "r²SCAN", "program": "dft", "known_error": "In our tests on 74 crystals, 83 quadrupole couplings of various elements lay typically 10% from the measured ones, and within 25% four times in five, though small ones can be far off."}, "notes": ["Spin–orbit coupling is left out, which can move the gradients at and beside Pt. In our tests it moved some heavy elements' by next to nothing, and Bi's in Bi₂Se₃ by over half."], "caution": "Some of these results are doubtful; see the notes after them.", "structure": {"cell": {"a": 4.934, "b": 7.022, "c": 14.863}, "sites": [["Y", "4g", 0, 0.2413, 0], ["Y", "8l", 0, 0.2541, 0.3303], ["Pt", "2b", 0, 0.5, 0.5], ["Pt", "4i", 0, 0, 0.1705], ["Pt", "4j", 0.5, 0, 0.3421], ["Ag", "2c", 0.5, 0.5, 0]], "relaxed_in": "r²SCAN", "starting_structure": "a calculated one from the Alexandria database"}, "values": {"sites": null}, "ground_state": {"method": "r²SCAN", "program": "dft", "energy_above_hull_meV_per_atom": 59, "magnetic_order": "none"}, "notes_on_the_results": {"notes": ["The gradients are for atoms at rest. Vzz is the tensor's principal value of largest size, in 10²¹ V/m², and η its asymmetry. A site's number counts its element's sites in the structure's order. None is given as a value, since a gradient at Pt didn't settle.", "At Pt1, Vzz = −6.84 along b and η = 0.72. A coarser mesh of k-points changes it by 7%.", "The gradient at Pt2 didn't settle, since its Vzz of about −0.46 changes by 0.58 on a coarser mesh of k-points.", "At Pt3, Vzz = +2.68 along b and η = 0.93. A coarser mesh of k-points changes it by 16%.", "By Löwdin's projections, Pt1's d orbitals hold 9.06 electrons, and dxy + dx²−y² − (dxz + dyz)/2 − dz² is +0.02, with z along the axis of Vzz; Pt3's d orbitals hold 9.06 electrons, and dxy + dx²−y² − (dxz + dyz)/2 − dz² is −0.01, with z along the axis of Vzz. These counts move charge from anions to cations, so they compare only between sites with like neighbours, and to about 0.03 electron. A positive imbalance makes Vzz more positive, but uneven p orbitals, which aren't counted, often outweigh it.", "Vzz at other sites: Y1 −1.70, Y2 +1.80, Ag −0.79 (with η = 0.96, so of unsure sign).", "At another element's site that isn't called unsure, a coarser mesh of k-points may change the gradient by up to a quarter, or by 0.04 × 10²¹ V/m² where it is small."]}, "run_times": {"this_property": ["r²SCAN single point with electric field gradients, 2 runs (12 atoms, 800 eV cutoff): 39 s (360 k-points) and 65 s (960 k-points) on 16 vCPUs (Intel Xeon).", "r²SCAN single point (12 atoms, 360 k-points): 17 s on 16 vCPUs (Intel Xeon).", "Together these used 32 vCPU-minutes."]}}